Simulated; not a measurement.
{"formula": "Cs2HgF", "space_group": "C2/m", "property": "relaxed structure and formation energy", "method": {"name": "r²SCAN+rVV10", "program": "our DFT code"}, "notes": ["A learned potential took the relaxation's first steps, and DFT finished it. No distortion of lower symmetry was looked for, except any that an order of spins or orbitals brings, so the crystal may be unstable against one.", "The values with spin–orbit coupling rest on a further run, with no atom moved. All the others leave it out. In our tests on six compounds, our DFT code and VASP differed by 0.01 eV per atom on average in the coupling's effect on the formation energy.", "The hull is built from a list of measured and predicted phases of these elements, in the same method. Most of those were relaxed by a learned potential and then loosely by DFT, which in a few left the potential's cell as it was.", "The states at the Fermi level are averaged over about 0.1 eV.", "A label such as Cs1 counts that element's sites, in the structure's order.", "The formation energy is relative to bcc Cs, solid Hg and F₂ molecules.", "Our list of phases has no other structure of this formula, so none was compared."], "values": {"formation_energy_eV_per_atom": -1.528, "energy_above_hull_meV_per_atom": 52, "cohesive_energy_eV_per_atom": 2.32, "band_gap_eV": 0.0, "states_at_fermi_level_per_eV_per_atom": 0.54, "unenhanced_sommerfeld_coefficient_mJ_per_K2_per_mol_of_atoms": 1.27, "density_g_per_cm3": 5.27, "volume_Å3_per_atom": 38.26, "magnetic_order": "none", "formation_energy_with_spin_orbit_eV_per_atom": -1.539, "band_gap_with_spin_orbit_eV": 0.0, "states_at_fermi_level_with_spin_orbit_per_eV_per_atom": 0.46, "dimensions_of_bonding": 3, "is_polar": false, "nearest_neighbours_Å": {"Cs–F": 2.82, "Hg–Hg": 2.94}, "neighbours": {"Cs1": "1 F at 2.82 Å", "Cs2": "4 F (2 at 2.86 and 2 at 2.97 Å) [CsF₄, with angles of 87, 91, 111 and 174°]", "Hg": "2 Hg at 2.94 Å (107° apart)", "F": "5 Cs (1 at 2.82, 2 at 2.86 and 2 at 2.97 Å) [FCs₅ trigonal bipyramid]"}, "shortest_distances_of_other_pairs_Å": {"Cs–Hg": 3.9}, "lowest_mixture_of_other_formulas": [{"formula": "CsF", "space_group": "Fm-3m", "share_of_atoms": 0.5, "formation_energy_eV_per_atom": -2.919, "structure_is_from": "the Materials Project"}, {"formula": "CsHg", "space_group": "P-1", "share_of_atoms": 0.5, "formation_energy_eV_per_atom": -0.242, "structure_is_from": "the Materials Project"}], "energy_above_that_mixture_meV_per_atom": 52}, "structure": {"cell": {"a": 21.948, "b": 5.932, "c": 4.724, "beta": 95.59}, "sites": [["Cs", "4i", 0.0879, 0, 0.3003], ["Cs", "4i", 0.2889, 0, 0.7827], ["Hg", "4i", 0.4598, 0, 0.2321], ["F", "4i", 0.2149, 0, 0.2486]], "relaxed_in": "r²SCAN+rVV10", "before_relaxation": {"source": "a calculated one from the Alexandria database", "space_group": "C2/m", "cell": {"a": 22.637, "b": 6.123, "c": 4.938, "beta": 95.09}, "sites": [["Cs", "4i", 0.0878, 0, 0.2907], ["Cs", "4i", 0.2848, 0, 0.7791], ["Hg", "4i", 0.4599, 0, 0.2345], ["F", "4i", 0.2155, 0, 0.2515]]}}, "notes_on_the_results": {"notes": ["The strongest bonds, judged by their lengths, form a three-dimensional network only if contacts that aren't among the listed neighbours are counted too, of which the shortest is Cs–Hg at 3.90 Å.", "The relaxed crystal is itself among the listed phases, one from Alexandria.", "No moments survive from a start with parallel spins. The first, coarse run had moments, which died in the relaxation."], "on_the_method": {"known_error": "On compounds with a large volume per atom in our tests, it missed measured formation enthalpies by 0.06 eV per atom and volumes by 1.7% on average. Its competing phases and elements may have used any of our builds. Put on one zero, their energies agreed within 0.13 meV per atom in nine of ten, but about one magnetic run in fifty ended in another state."}}, "run_times": {"relaxation_and_ground_state": ["The learned potential PET-MAD, first guess at the structure, which DFT may not use (8 atoms): 10 s on 4 vCPUs (AMD EPYC).", "Our DFT code, r²SCAN+rVV10 single point, 2 runs (8 atoms): 12 s (120 k-points, light settings) and 20 s (35 k-points, spin-polarised) on 4 vCPUs (AMD EPYC).", "Our DFT code, r²SCAN+rVV10 single point (8 atoms, 120 k-points, spin-polarised, light settings): 8 s on 16 vCPUs (Intel Xeon).", "Our DFT code, r²SCAN+rVV10 relaxation, 2 runs (8 atoms): 37 s (128 k-points, spin-polarised, 10 steps) and 72 s (324 k-points, 12 steps) on 16 vCPUs (Intel Xeon).", "Our DFT code, r²SCAN+rVV10 single point with band energies (8 atoms, 160 k-points, bands at 211 k-points): 9 s on 16 vCPUs (AMD EPYC).", "Our DFT code, r²SCAN+rVV10 single point with density of states (8 atoms, 60 k-points, 480-point k-mesh for the density of states): 11 s on 16 vCPUs (Intel Xeon).", "Our DFT code, r²SCAN+rVV10+SOC single point with density of states (8 atoms, 60 k-points, 480-point k-mesh for the density of states): 40 s on 16 vCPUs (Intel Xeon).", "Together these used 50 vCPU-minutes."]}}